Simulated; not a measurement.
{"formula": "KBe2MoF8", "space_group": "R-3", "property": "band gap", "method": {"name": "HSE06, without phonons or spin–orbit coupling", "program": "dft", "known_error": "In our one test on a magnet of a 4d or 5d metal HSE06's gap was about 2 eV wider than the measured one, and in 44 magnetic insulators of 3d metals it missed by 0.7 eV on average."}, "notes": ["The least direct gap is taken within one spin.", "HSE06's band edges were sought on its k-mesh, at points where the ground state's bands lie at or near their edges, and where its own levels pointed to a narrower gap. So a place that symmetry doesn't fix is usually taken from those bands, and is only rough.", "Excitations within a partly filled d shell can absorb light far below this gap.", "An atomic sphere holds only a third to three quarters of a 4d or 5d ion's spin.", "Coordinates of k are in the reciprocal axes of the conventional cell.", "The remaining notes are on the crystal's structure and ground state.", "The gap in r²SCAN+U may be too narrow, but a U on Mo or W can also open a gap in a crystal that is really a metal.", "r²SCAN+U can choose the wrong magnetic order, or give one to a crystal that really has none."], "caution": "The crystal's structure or ground state is in some doubt; see the notes after the results.", "values": {"band_gap_eV": 4.6, "gap_type": "between opposite spins", "valence_top_at": "zone-boundary point k = (0, 0, 1.5)", "conduction_bottom_at": "zone-boundary point k = (0, 0.5, 1)", "least_direct_gap_eV": 5.35, "least_direct_gap_at": "near k = (0.31, −0.17, 1.33)", "sizes_of_the_largest_moments_within_atomic_spheres_μB": {"Mo": 1.78}}, "structure": {"cell": {"a": 4.836, "c": 23.015}, "sites": [["K", "3a", 0, 0, 0], ["Be", "6c", 0, 0, 0.2465], ["Mo", "3b", 0, 0, 0.5], ["F", "6c", 0, 0, 0.3104], ["F", "18f", 0.0113, 0.3075, 0.2206]], "relaxed_in": "r²SCAN+U (U = 2.7 eV on Mo)", "starting_structure": "a calculated one from the Alexandria database"}, "ground_state": {"method": "r²SCAN+U", "program": "dft", "energy_above_hull_meV_per_atom": 10, "band_gap_eV": 5.11, "magnetic_order": "ferromagnetic", "kind_of_order_is_decided_in_this_method": false}, "notes_on_the_results": {"notes": ["The valence top is in the majority spin, and the conduction bottom in the other.", "The remaining notes are on the crystal's structure and ground state.", "The magnetic order is undecided, since the lowest states are too close to rank with confidence.", "The gap depends on the order: in r²SCAN+U and on the same k-points, another state, with opposed spins and no net moment, has a gap that is 0.06 eV wider."]}, "run_times": {"this_property": ["HSE06 single point with band energies (12 atoms, 32 k-points, bands at 1 k-point, spin-polarised): 18 s on 16 vCPUs (Intel Xeon).", "PBEsol+U single point (12 atoms, 25 k-points, spin-polarised): 3 s on 4 vCPUs (AMD EPYC).", "HSE06 single point (12 atoms, 32 k-points, spin-polarised): 11 s on 16 vCPUs (Intel Xeon).", "Together these used 7.9 vCPU-minutes."]}}